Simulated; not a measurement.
{"formula": "Y3CuGeSe7", "space_group": "P6_3", "property": "point defect", "of": {"defect": "Y on Ge's site"}, "method": {"name": "r²SCAN supercell at one k-point, searched from several starting structures in PBEsol, corrected for its size, and set against HSE06's band edges", "program": "VASP 6.6.1, with our DFT code for the band edges and the permittivity, and pydefect 0.10.1 for the correction", "known_error": "This sort of defect wasn't checked systematically, but donors' levels deeper than 0.1 eV were 0.4 eV from measured ones on average, and anion vacancies' 0.6 eV, and localised holes were up to 0.8 eV too deep; formation energies were 0.5 eV off for Schottky and Frenkel pairs, nearly all in halides, and a like calculation of neutral oxygen vacancies was 0.8 eV off."}, "notes": ["Charges from +1 to −1 were calculated, in a supercell of 48 atoms whose images lie 10.3 Å apart. There, at one mean-value k-point, away from Γ, VASP relaxed eight defect structures with PBEsol, and then, with r²SCAN, the best at each charge that the defect held. A relaxation stops, often at its first step in the second functional, once it is predicted to gain under 4 meV more in the first or 8 meV in the second, and that gain is counted. One that runs out of steps may have up to 50 meV left. The size correction (after Kumagai and Oba) uses a static permittivity of 16.2 to 16.9 by axis.", "The remaining notes are on the crystal's structure and ground state.", "r²SCAN puts Cu's and Ag's filled d levels too high, so such a compound's gap is typically 0.6 to 1.1 eV too narrow, and can close."], "caution": "Some of these results are doubtful; see the notes after them.", "structure": {"cell": {"a": 10.267, "c": 6.18}, "sites": [["Y", "6c", 0.1406, 0.3573, 0], ["Cu", "2a", 0, 0, 0.4282], ["Ge", "2b", "1/3", "2/3", 0.5832], ["Se", "2b", "1/3", "2/3", 0.2038], ["Se", "6c", 0.0938, 0.5724, 0.7456], ["Se", "6c", 0.1064, 0.2615, 0.4491]], "relaxed_in": "r²SCAN", "starting_structure": "a calculated one from the Materials Project"}, "values": {"host_band_gap_eV": 2.06, "stable_charges": [0, -1], "further_charges_may_be_stable": true, "transition_levels": [{"charges": "0/-1", "above_valence_band_eV": 0.29, "below_conduction_band_eV": 1.77}], "formation_energy_with_fermi_level_at_valence_band_top_eV": {"0": 2.85, "-1": 3.14}, "formation_energy_with_fermi_level_in_mid_gap_eV": 2.11, "growth_for_these_energies": {"favours_the_defect": "most", "chemical_potentials_from_elements_at_0_K_eV": {"Y": -4.78, "Ge": 0.0}, "in_equilibrium_with": ["the phases into which the crystal would decompose, in its place", "elemental Ge", "solid GeSe₂ from the Materials Project", "solid Y₂Se₃ from the Materials Project"]}, "unpaired_electrons": {"0": 1, "-1": 0}}, "ground_state": {"method": "r²SCAN", "program": "our DFT code", "energy_above_hull_meV_per_atom": 9, "magnetic_order": "none"}, "notes_on_the_results": {"notes": ["Aligned by the mean electrostatic potential, HSE06's valence-band top lies 0.40 eV below r²SCAN's, and its conduction-band bottom 0.17 eV above r²SCAN's, whose gap is 1.49 eV with the supercell's settings. Unless it is said below, a deep level stays put while those edges move, so its depth changes by that edge's shift.", "At the level (0/−1) the hole is localised on a single Cu (one with 3 Se neighbours), though it is at the point of spreading. Its energy is taken from the orbital that it empties, in the distorted cell with that orbital filled, since r²SCAN would spread it out, and moves with the valence-band top from r²SCAN to HSE06. In our tests holes that spread this far over their neighbours came out 0.2 to 0.3 eV too deep in a cell of the usual size. So this acceptor may really be shallow. It isn't known whether the defect can turn positive, since no starting structure put a second hole into the first one's distortion.", "At a charge of −1, it has 4 Se at 2.60 to 2.67 Å, where Ge had 4 Se at 2.36 Å. At a charge of 0 the defect has the localised hole. 32% of its orbital is on one Cu, with 27% in all on three Se nearby. The Cu's 3 bonds to Se, of 2.33 Å, shorten by between 0.00 and 0.03 Å.", "These energies put the crystal 9 meV per atom above its competing phases of other formulas, which is within the functional's error, so it is taken as level with them, which narrows the chemical potentials' range or fixes them.", "The following capture's numbers are only for information, and aren't settled, since the carrier is loosely trapped, and in GaN such a one's emission came out 0.8 eV too low. At a charge of 0 the defect can capture an electron from the conduction-band bottom, which frees 1.77 eV. The atoms then move, by 3.3 amu^½ Å in mass-weighted distance, and give 0.25 eV to phonons, so the emission peaks at 1.52 eV. Of that relaxation, 0.10 eV is the correction for the cell's size, mostly for the ions' polarisation beyond it. The motion and its forces are only those within the cell. By the forces that set off that motion, the phonons' mean energy is 19 meV, and so the Huang–Rhys factor is 13. That makes the band 0.16 eV wide at half its height in the cold, and 0.28 eV at 300 K. The two states' parabolas cross 2.3 eV up, which is the classical barrier to capture without light. Any error in HSE06's gap passes into these energies.", "Only the nearest neighbours are listed, so longer bonds may be left out. Where Y has a partly filled d shell, its levels are less sure, since r²SCAN misplaces such a shell."]}, "run_times": {"this_property": ["Our DFT code, r²SCAN single point (24 atoms, 36 k-points): 33 s on 4 vCPUs (AMD EPYC).", "Our DFT code, HSE06 single point with band energies (24 atoms, 45 k-points, bands at 2 k-points): 3.8 min on 32 vCPUs (AMD EPYC).", "Our DFT code, r²SCAN single point with band energies (24 atoms, 45 k-points, bands at 4 k-points): 33 s on 4 vCPUs (AMD EPYC).", "Our DFT code, r²SCAN DFPT Γ-point phonons, permittivity and Born charges with their ground state (24 atoms, 45 k-points, further k-points of its own for the field's response): 3.3 min on 16 vCPUs (AMD EPYC).", "pydefect, finite-size charge corrections, 14 runs: 2 s each on 4 vCPUs (Intel Xeon), summing to 28 s.", "Its runs, timed or not, include those on the perfect crystal, and any on an element, but not those behind its hull of competing phases."]}}